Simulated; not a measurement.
{"kind": "a ferroelectric domain wall in a random alloy", "material": "Al₀.₅₄₆Sc₀.₄₅₄N", "phase": "wurtzite (P6₃mc), whose non-polar parent has flat hexagonal layers. That phase is assumed, and needn't be the stable one, nor switch in practice", "condition": "on its own relaxed lattice", "wall": "180° wall on (21-30), an IDB* with a kink every 2½ cells, whose step moves those kinks", "method": "Plane-wave PAW DFT at 0 K, with no applied field and no zero-point energy, in the DFT code, whose builds are named with the runs below. The main method is r²SCAN+rVV10, on whose forces the structures were relaxed. The periodic cell has 216 sites and two walls, and is 29 Å long. It holds one random arrangement (number 3), with the guests spread evenly over the planes, and its lattice is the single domain's, relaxed in the host's shape. The wall's energy is the mean of four walls, from two cells in which the domains have changed places, so that the alloy's local preference for either domain cancels. One wall was then put at four places, 1.1 Å apart, which climbing elastic bands join. The learned potential PET-MAD proposed starts and steps. It relaxed 6 shaken copies of each single domain, 11 of each place of the wall and several starting paths for each band, and DFT tried the lowest. A copy of a single domain in which a row had reversed wasn't counted, though in a rich alloy one can be lower. The values in r²SCAN, PBEsol, LDA and HSE06 are single points on the main method's structures, stretched as each one's lattice of the pure host is, which tend to agree better than separate relaxations would. In a rich alloy the pure host's stretch leaves the other methods under stress. The DFT code's energies are on a shifted 2×2×1 k-mesh, at a cutoff of 540 eV (510 in HSE06). Its search for lower electronic states was on for each of those points, which were closed shells, without spin. Each step reverses only two columns, so its barrier goes by the few cations in those, and no mean is given.", "numerical_checks": "One arrangement in a small cell is only a sample. Along one series of AlScN the wall's energy strayed from a smooth trend by up to about 20%. Barriers hold only for the cell that is named, since in AlN eight lone defects' effects on one changed by 100% of their mean size, on average, in a cell of twice the area.", "series": ["The 180° wall on (21-30), an IDB* with a kink every 2½ cells, whose step moves those kinks, in AlN alloyed with Sc, in arrangement 3, changing the share of its Al that is replaced", "The 180° wall on (21-30), an IDB* with a kink every 2½ cells, whose step moves those kinks, in AlN with about 46% of its Al replaced, in arrangement 3, changing the guests"], "lab_check": "No measured barrier or binding energy was found, nor any directly measured wall energy, so those are unchecked. The main method met five of six marks on walls' structure and gap, which were set beforehand. At GaN's (10-10) wall one domain's Ga layers lie 7.5 pm along c from the other's N layers, against a measured 8 ± 1 (7% less), and the wall expands by 4.7 pm, against 0 ± 4, which is the miss (1.7% of the planes' spacing; Labat et al., doi:10.1021/acsnano.5b03857). That plane is lower than (11-20), as is seen. The gap there is unchanged within 0.4%, where luminescence suggests a fall of 0.55% (arXiv:1607.04036). That met its mark only barely, so small changes of a gap shouldn't be trusted. In GaN with 31% Sc, the steps between facing columns are 2% larger for the metals, and 15% smaller for N, than those imaged in a film that its authors modelled at that share (arXiv:2312.08645).", "wall_energy_mJ_per_m2": {"r²SCAN+rVV10": 156, "r²SCAN": 152, "PBEsol": 151, "LDA": 158, "HSE06": 148}, "agreement": "The methods agree on the sign of the wall's energy, and span 6% of the largest value.", "frame": "The wall lies in the xy plane, with the domain A above it and B below, and a step moves it upwards, so that B grows. From the non-polar parent, A's cations are shifted against its anions towards +x, and B's towards −x, and at a 90° wall both towards +z as well. A row is a line of atoms along x.", "steps": [{"band": 1, "cations_in_the_rows_that_reverse": {"Al": 2, "Sc": 2}, "barrier_upwards_and_downwards_eV": {"r²SCAN+rVV10": [0.138, 0.521], "r²SCAN": [0.146, 0.518], "PBEsol": [0.132, 0.46], "LDA": [0.133, 0.468], "HSE06": [0.139, 0.514]}}, {"band": 2, "cations_in_the_rows_that_reverse": {"Al": 2, "Sc": 2}, "barrier_upwards_and_downwards_eV": {"r²SCAN+rVV10": [0.821, 0.318], "r²SCAN": [0.825, 0.33], "PBEsol": [0.698, 0.282], "LDA": [0.72, 0.291], "HSE06": [0.804, 0.314]}}, {"band": 3, "cations_in_the_rows_that_reverse": {"Sc": 2, "Al": 2}, "barrier_upwards_and_downwards_eV": {"r²SCAN+rVV10": [0.466, 0.695], "r²SCAN": [0.478, 0.706], "PBEsol": [0.413, 0.606], "LDA": [0.428, 0.629], "HSE06": [0.462, 0.687]}}], "in_r²SCAN+rVV10": {"lattice_Å": {"a": 3.334, "c": 4.943}, "shift_between_the_domains_as_a_share_of_the_pure_host's": 0.795, "wall's_area_in_the_cell_Å2": 87.2, "pure_host's_wall_energy_mJ_per_m2": 292, "bonds_and_charges": {"about": "An ion's neighbours are the counter-ions within 1.27 times the mean of its three shortest bonds.", "in_a_single_domain": {"Sc": {"ions_by_number_of_neighbours": {"4": 49}, "shortest_mean_longest_bond_Å": [2.003, 2.085, 2.208], "least_and_most_Bader_charge": [1.85, 1.92]}, "N": {"least_and_most_Bader_charge": [-2.48, -1.81]}, "Al": {"ions_by_number_of_neighbours": {"4": 59}, "shortest_mean_longest_bond_Å": [1.85, 1.915, 2.037], "least_and_most_Bader_charge": [2.48, 2.5]}}, "within_2.9_Å_of_the_walls": {"Sc": {"ions_by_number_of_neighbours": {"4": 19, "5": 3}, "shortest_mean_longest_bond_Å": [2.0, 2.108, 2.643], "least_and_most_Bader_charge": [1.86, 1.92]}, "N": {"least_and_most_Bader_charge": [-2.47, -1.8]}, "Al": {"ions_by_number_of_neighbours": {"4": 26}, "shortest_mean_longest_bond_Å": [1.825, 1.914, 2.032], "least_and_most_Bader_charge": [2.48, 2.5]}}}}, "gap_on_the_k-mesh,_which_misses_Γ,_in_a_single_domain_and_with_the_walls_eV": {"r²SCAN+rVV10": [3.76, 3.51], "HSE06": [4.65, 4.39]}, "structure_in_r²SCAN+rVV10": {"about": "The atoms within 2.9 Å of the plane where the domains were joined, in Å.", "cell": [[9.887, 0.0, 0.0], [0.0, 8.821, 0.0], [-0.019, 3.15, 29.555]], "atoms": ["Al 2.069 4.503 -2.584", "N 0.153 4.609 -2.561", "Al 7.103 4.503 -2.601", "N 5.236 4.417 -2.657", "Al -0.362 8.073 -1.806", "N 2.712 8.156 -1.983", "Al 4.585 8.270 -1.866", "N 7.622 8.041 -1.820", "Sc 2.232 1.234 -1.486", "N -0.006 1.119 -1.432", "Sc 7.224 1.223 -1.471", "N 4.885 1.264 -1.354", "Al -0.427 5.096 -0.824", "N 2.726 4.885 -0.871", "Sc 4.826 4.993 -0.768", "N 7.456 5.164 -0.843", "Sc 2.319 6.861 -0.435", "N 0.183 6.837 -0.470", "Al 7.007 6.967 -0.417", "N 5.036 7.047 -0.483", "Al 0.166 1.860 0.341", "N 2.075 1.725 0.499", "Al 5.142 1.840 0.464", "N 7.030 1.752 0.474", "Sc 2.595 3.683 0.803", "N -0.241 3.738 0.544", "Sc 7.448 3.750 0.718", "N 4.800 3.673 0.896", "Sc 0.094 7.588 1.454", "N 2.351 7.562 1.606", "Sc 4.967 7.568 1.538", "N 7.197 7.533 1.427", "Al 2.689 0.631 1.879", "N -0.428 0.741 1.709", "Al 7.589 0.567 1.781", "N 4.573 0.750 1.882", "Sc 0.080 4.403 2.588", "N 2.177 4.425 2.710", "Al 5.161 4.385 2.632", "N 7.092 4.553 2.575", "Al 7.595 6.337 2.892"]}, "run_times": ["r²SCAN+rVV10 relaxation of the unit cell, with starts or steps proposed by the learned potential PET-MAD, and its Berry phases (4 atoms): 26 s on 8 vCPUs (AMD EPYC).", "r²SCAN+rVV10 relaxations and elastic bands of a clean wall in the DFT code, with starts or steps proposed by the learned potential PET-MAD (108 atoms): 710 s on 8 vCPUs (AMD EPYC).", "r²SCAN+rVV10 single points, with a search for lower electronic states (108 atoms): 142 s on 8 vCPUs (AMD EPYC).", "r²SCAN+rVV10 relaxations of the alloy's two single domains, in the DFT code, with starts or steps proposed by the learned potential PET-MAD (216 atoms): 448 s on 16 vCPUs (AMD EPYC).", "r²SCAN+rVV10 relaxations of the alloy with the wall at one place, in the DFT code, with starts or steps proposed by the learned potential PET-MAD, 5 runs (216 atoms): 236 to 409 s each on 16 vCPUs (AMD EPYC, Intel Xeon).", "r²SCAN+rVV10 elastic bands of one step of the wall, in the DFT code, with starts or steps proposed by the learned potential PET-MAD, 3 runs (216 atoms): 782 to 2,189 s each on 16 vCPUs (AMD EPYC, Intel Xeon).", "r²SCAN+rVV10 single points, with a search for lower electronic states (216 atoms): 1,821 s on 16 vCPUs (Intel Xeon).", "r²SCAN relaxation of the unit cell, with starts or steps proposed by the learned potential PET-MAD, and its Berry phases (4 atoms): 22 s on 8 vCPUs (AMD EPYC).", "r²SCAN single points, with a search for lower electronic states (216 atoms): 3,541 s on 16 vCPUs (Intel Xeon).", "PBEsol relaxation of the unit cell, with starts or steps proposed by the learned potential PET-MAD, and its Berry phases (4 atoms): 20 s on 8 vCPUs (AMD EPYC).", "PBEsol single points, with a search for lower electronic states (216 atoms): 654 s on 16 vCPUs (Intel Xeon).", "LDA relaxation of the unit cell, with starts or steps proposed by the learned potential PET-MAD, and its Berry phases (4 atoms): 17 s on 8 vCPUs (AMD EPYC).", "LDA single points, with a search for lower electronic states (216 atoms): 586 s on 16 vCPUs (Intel Xeon).", "HSE06 relaxation of the unit cell, with starts or steps proposed by the learned potential PET-MAD (4 atoms): 19 s on 8 vCPUs (AMD EPYC).", "HSE06 single points, with a search for lower electronic states (216 atoms): 7,159 s on 16 vCPUs (AMD EPYC)."]}